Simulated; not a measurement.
{"formula": "ScHfFeRu", "space_group": "P4mm", "property": "altermagnetism and spin splitting", "method": {"name": "r²SCAN", "program": "dft", "known_error": "Its classing of a given order agreed with a second analysis for all 137 antiferromagnets in our tests, so it is as sure as the calculated order and structure."}, "notes": ["The values leave out spin–orbit coupling.", "The remaining notes are on the crystal's structure and ground state.", "r²SCAN puts the magnetic metals Cr, Fe and Co too low in energy beside many of their compounds, so one that has been made can seem unstable, most of all where that element is among its competing phases.", "r²SCAN can give a metal moments that are too large, or that the real one lacks, and can choose the wrong order."], "values": {"is_altermagnet": false, "largest_spin_moment_within_a_sphere_μB": 2.15}, "structure": {"cell": {"a": 3.21, "c": 6.379}, "sites": [["Sc", "1a", 0, 0, 0], ["Hf", "1a", 0, 0, 0.4999], ["Fe", "1b", 0.5, 0.5, 0.2575], ["Ru", "1b", 0.5, 0.5, 0.7436]], "relaxed_in": "r²SCAN", "starting_structure": "a calculated one from the Alexandria database"}, "ground_state": {"method": "r²SCAN", "program": "dft", "energy_above_hull_meV_per_atom": 132, "magnetic_order": "antiferromagnetic"}, "notes_on_the_results": {"notes": ["In the calculated order, spins are parallel out to 4.54 Å, and opposed in half of the Fe–Fe pairs at 6.38 Å and in none at 6.42 Å. The real crystal's pattern can be another.", "It isn't an altermagnet, since a translation takes one spin's atoms to the other's, which makes the two spins' bands the same at every k-point. None of the orders that were searched is one."]}}